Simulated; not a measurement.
{"title": "On amorphous HfO₂ with 6.7 F per nm², Zn(CH₃)₂ hands one CH₃ to one Hf atom, and leaves with one of the surface's halogen atoms", "sort": "barrier of a ligand exchange", "process": "A model of a step in thermal atomic layer etching. Materials and reagents are varied systematically, so this pair needn't be a known or workable etch.", "equation": "F* + Zn(CH₃)₂ → CH₃* + ZnF(CH₃)", "notation": "A star marks what is bound to the surface. Each gas is the one written molecule, though some would condense or form dimers, as those of Al and Ga do strongly.", "surface": "amorphous HfO₂ with 6.7 F per nm². The reacting atom is one of the top Hf atoms, chosen for its bonds to F. It starts with 5 F and 1 O as neighbours, of which 1 F is terminal. Only paths that hand the ligand to that atom were searched. A deeper search found a form 0.21 eV lower in r²SCAN+rVV10, from which no path was sought.", "series": [{"series": "On fluorides and fluorinated surfaces, Zn(CH₃)₂ hands one CH₃ to a metal atom, and leaves with one of the surface's halogen atoms", "what_changes": "the surface", "here": "amorphous HfO₂ with 6.7 F per nm²"}, {"series": "On surfaces of HfO₂ that end in a halide, Zn(CH₃)₂ hands one CH₃ to a metal atom, and leaves with one of the surface's halogen atoms", "what_changes": "the face or the site", "here": "amorphous HfO₂ with 6.7 F per nm²"}, {"series": "On amorphous HfO₂ with 6.7 F per nm², a reagent hands one CH₃ to one Hf atom, and leaves with one of the surface's halogen atoms", "what_changes": "the reagent", "here": "Zn(CH₃)₂"}], "method": {"slab": "The slab was cut from a glass that the learned potential PET-MAD-S 1.6 quenched from the melt, and that r²SCAN+rVV10 relaxed to zero stress. Its lower part is held, and carries three split water molecules. That potential placed the water, and annealed the slab, and r²SCAN+rVV10 then chose among several forms. The top's F atoms took the places of the hydroxyls from four split water molecules. For this record DFT relaxed all but the 49 held atoms of the slab's 97 (Hf₂₈H₆O₅₅F₈), in a periodic cell of 11.05 by 10.82 Å at 92° (1.19 nm²) that is 30 Å high.", "dft": "Plane-wave PAW DFT, with a cutoff of 570 eV (around which the plane waves fade out), the Γ point alone, Gaussian smearing of 0.02 eV and a dipole correction. Each gas is one molecule in a box, at the same cutoff. Structures were converged on r²SCAN+rVV10's own forces, to 0.03 eV/Å unless a doubt says otherwise, by our optimiser, in which a learned potential only chooses the next point. Each energy is then a single point with a search for lower electronic states, magnetic ones included. The values in HSE06-D3(BJ), rev-vdW-DF2, RPBE and ωB97M-V are such single points on r²SCAN+rVV10's structures, and not those methods' own minima or saddles. RPBE has no dispersion term, so can put a state that dispersion binds, as it does a large adsorbed molecule, far too high.", "search": "Paths were searched with the potential PET-MAD (PET-MAD-S 1.6, learned from r²SCAN without spin), with D3(BJ) added. From 22 choices of reacting atoms it relaxed 214 poses with the bonds half made, tried to climb from 39 of them to saddles, and drove the bonds from 20 other starts, and found 40 paths, repeats included. The choices were of these sorts: Zn goes to a terminal F of the same Hf atom; Zn goes to a bridging F of the same Hf atom; Zn goes to a bridging F that isn't bonded to that Hf atom. 4 of the lowest paths were then tried in the DFT run that gave the path that was first chosen. Each saddle has a negative curvature in DFT, and was followed down on both sides. A lower path, or another reaction altogether, may exist. Any barrier between the gas and the path's start wasn't searched for in DFT. Where a path's products lie above its saddle, it was ranked mostly by their energy in the potential. The potential also searched for deeper bound states, from about 30 starts in which the ligand had already passed. By the potential, none was deep enough for its rise to the products to exceed the path's largest. The saddle is too flat for the usual search. So DFT relaxed several points across the route, of which it's the highest, and its curvature of -0.01 eV/Å² is from their energies.", "zero_point_terms": "They are harmonic, from the vibrations of 16 atoms at and around the reacting bonds, with all the others held.", "warnings": "The optimiser's points go through the program's interface for dynamics, which can warn of a trajectory's energy whenever the search jumps to an unrelated structure. A real change of electronic state at a given structure shows against its single point, and is then listed as a doubt."}, "known_errors": ["This sort missed our check against the temperatures at which chlorosilanes begin to exchange Cl for F on fluoride powders, which tests only an order. Over 14 cases, the path's highest point over the free reagent in r²SCAN+rVV10 put 16 of 22 like pairs (73%) in the measured order, where the mark was 75% and chance gives 50%. No other reagent or sort of surface was tested. Si(CH₃)₄, which doesn't react, lay above SiCl₄ on 5 of the 5 fluorides that have both values, where the mark was 5 of 6. No single step's measured barrier was found.", "A search with twice the effort and another seed led DFT to a highest saddle or a product over 0.1 eV lower in 8 of 28 repeated cases (by up to 1.19 eV), and to another sort of outcome in 3. On bare oxides alone, it found a lower one in 4 of 7. A finer k-mesh changed 14 cases' energies by 0.003 eV on average (0.4% of their mean size), and by at most 0.01.", "Molecules and crystals passed our check of the changes between like cases, against measured or tabulated enthalpies, which include the vibrations that these energies lack. r²SCAN+rVV10's mean errors, with their shares of the enthalpies' mean size, were 0.17 eV (5%) for 19 sublimations of halides, 0.10 eV (9%) for 13 gaseous dimers and adducts, 0.31 eV (33%) for 9 gas reactions that each exchange two to four F for Cl (half of it from InF₃ alone) and 0.33 eV (35%) for 4 reactions that form gaseous acetylacetonates. In the first two groups its values mostly lie above the enthalpies. On r²SCAN+rVV10's structures the four shares were 4, 8, 50 and 52% in HSE06-D3(BJ); 11, 10, 39 and 46% in rev-vdW-DF2; 43, 42, 41 and 53% in RPBE; 4, 5, 35 and 24% in ωB97M-V.", "Energies are electronic ones, extrapolated to no smearing, with no zero-point, thermal or entropy terms and no spin–orbit coupling. They hold for this slab and coverage, and the slab's size wasn't varied for this case."], "doubts": ["This is one patch of 1.2 nm² of one glass, whose sites differ from each other and from other patches'.", "Some of these results are doubtful; see the notes after them."], "reacting_bonds": {"site_and_mechanism": "Zn goes to a terminal F of the same Hf atom", "bonds_to_form": ["C99–Hf55", "Zn98–F97"], "bonds_to_break": ["Zn98–C99"], "bonds_free_to_break_or_stay": ["F97–Hf55"]}, "outcome": "One saddle was found on the path. The step's largest rise is from the adsorbed complex to the products apart. ", "values": [{"quantity": "barrier", "definition": "The energy of the saddle less that of the adsorbed complex. The path itself starts 0.51 eV above the latter, and no barrier between those two was calculated.", "eV": {"r²SCAN+rVV10": 1.0, "HSE06-D3(BJ)": 0.97, "rev-vdW-DF2": 0.89, "RPBE": 0.32, "ωB97M-V": 0.97}, "agreement": "The slab's 4 methods with dispersion span 0.11 eV, or 11% of r²SCAN+rVV10's value.", "zero_point_term_to_add_eV": {"r²SCAN+rVV10": -0.03}}, {"quantity": "saddle's energy from the gas", "definition": "The energy of the saddle less that of the reactants apart. It's negative where the saddle lies below the gas's level.", "eV": {"r²SCAN+rVV10": -0.04, "HSE06-D3(BJ)": -0.07, "rev-vdW-DF2": 0.25, "RPBE": 0.72, "ωB97M-V": 0.02}, "agreement": "The slab's 4 methods with dispersion disagree on the sign, and span 0.32 eV. RPBE, without dispersion, has the opposite sign to r²SCAN+rVV10.", "zero_point_term_to_add_eV": {"r²SCAN+rVV10": 0.02}}, {"quantity": "reverse barrier", "definition": "The energy of the saddle less that of the path's end.", "eV": {"r²SCAN+rVV10": 0.2, "HSE06-D3(BJ)": 0.21, "rev-vdW-DF2": 0.13, "RPBE": -0.02, "ωB97M-V": 0.18}, "agreement": "The slab's 4 methods with dispersion span 0.08 eV, or 40% of r²SCAN+rVV10's value.", "zero_point_term_to_add_eV": {"r²SCAN+rVV10": 0.0}}, {"quantity": "largest rise", "definition": "Each method's own largest rise from one state to a later one, between the reactants and the products, among the states that it calculated. In r²SCAN+rVV10 it's from the adsorbed complex to the products apart.", "eV": {"r²SCAN+rVV10": 2.21, "HSE06-D3(BJ)": 2.17, "rev-vdW-DF2": 1.78, "RPBE": 1.21, "ωB97M-V": 2.12}, "agreement": "The slab's 4 methods with dispersion span 0.43 eV, or 19% of r²SCAN+rVV10's value.", "zero_point_term_to_add_eV": {"r²SCAN+rVV10": -0.06}}, {"quantity": "adsorption energy", "definition": "The energy of the adsorbed complex less that of the reactants apart. It's negative where the gas binds, before it reacts. Only places near the reacting sites were searched.", "eV": {"r²SCAN+rVV10": -1.04, "HSE06-D3(BJ)": -1.04, "rev-vdW-DF2": -0.64, "RPBE": 0.4, "ωB97M-V": -0.96}, "agreement": "The slab's 4 methods with dispersion agree on the sign, and span 0.40 eV, or 38% of r²SCAN+rVV10's value. RPBE, without dispersion, has the opposite sign to r²SCAN+rVV10.", "zero_point_term_to_add_eV": {"r²SCAN+rVV10": 0.05}}, {"quantity": "reaction energy", "definition": "The energy of the products apart less that of the reactants apart. It's negative where the step releases energy. The surface after was relaxed from this path's end, and may not be in its lowest form.", "eV": {"r²SCAN+rVV10": 1.17, "HSE06-D3(BJ)": 1.13, "rev-vdW-DF2": 1.14, "RPBE": 1.21, "ωB97M-V": 1.16}, "agreement": "The slab's 4 methods with dispersion agree on the sign, and span 0.04 eV, or 3% of r²SCAN+rVV10's value. RPBE, without dispersion, has the same sign as r²SCAN+rVV10.", "zero_point_term_to_add_eV": {"r²SCAN+rVV10": 0.0}}, {"quantity": "reaction energy before anything leaves", "definition": "The energy of the path's end less that of the reactants apart.", "eV": {"r²SCAN+rVV10": -0.25, "HSE06-D3(BJ)": -0.28, "rev-vdW-DF2": 0.11, "RPBE": 0.75, "ωB97M-V": -0.16}, "agreement": "The slab's 4 methods with dispersion disagree on the sign, and span 0.39 eV, or 156% of r²SCAN+rVV10's value. RPBE, without dispersion, has the opposite sign to r²SCAN+rVV10.", "zero_point_term_to_add_eV": {"r²SCAN+rVV10": 0.02}}, {"quantity": "desorption energy of what leaves", "definition": "The energy of the products apart less that of the path's end. It includes the surface's relaxation afterwards, and no barrier to it was searched for.", "eV": {"r²SCAN+rVV10": 1.41, "HSE06-D3(BJ)": 1.41, "rev-vdW-DF2": 1.02, "RPBE": 0.46, "ωB97M-V": 1.32}, "agreement": "The slab's 4 methods with dispersion agree on the sign, and span 0.39 eV, or 28% of r²SCAN+rVV10's value. RPBE, without dispersion, has the same sign as r²SCAN+rVV10.", "zero_point_term_to_add_eV": {"r²SCAN+rVV10": -0.03}}, {"quantity": "reaction energy once the surface has settled", "definition": "The same equation's energy, with the surface after in the lowest form that a separate search found for the ligand on that atom. It was relaxed by DFT, at a cutoff of 570 eV throughout, and no path to it was calculated. This record's doubts don't cover that form. It counts from the lower form of the starting surface, and not from the path's own. Any moves count from a rebuilt surface, 0.21 eV below the prepared one in r²SCAN+rVV10, in which the Hf atom has 5 F and 1 O as neighbours. An O and an F beside that atom have traded sites.", "eV": {"r²SCAN+rVV10": 1.21, "rev-vdW-DF2": 1.19, "RPBE": 1.24, "HSE06-D3(BJ)": 1.17, "ωB97M-V": 1.19}, "agreement": "The slab's 4 methods with dispersion agree on the sign, and span 0.04 eV, or 3% of r²SCAN+rVV10's value. RPBE, without dispersion, has the same sign as r²SCAN+rVV10."}], "rate_constants": {"about": "log₁₀ of rates in s⁻¹ over one saddle at one site, by harmonic transition-state theory. Each takes its method's energies, and r²SCAN+rVV10's quantum vibrations of the atoms that the zero-point terms cover, with those under 50 cm⁻¹ raised to that. The spread is that of the methods with dispersion. It isn't the whole error, since tunnelling, other paths, anharmonic motion and the other atoms' entropy are left out. None is given where a barrier is too low for the theory, or from a molecule that the method binds by under 3kT. They haven't been checked against measurements, and aren't rates of growth or etching.", "tables": [{"of": "From the gas over the saddle. It's for a free site and an ideal gas at 1 Torr, and holds while adsorbed molecules mostly desorb again. None is given where they would mostly fill the site. The products lie above this saddle, so the whole step can be far slower.", "rates": [{"celsius": 150, "log10_per_second": {"r²SCAN+rVV10": 1.1, "HSE06-D3(BJ)": 1.4, "rev-vdW-DF2": -2.3, "RPBE": -8.0, "ωB97M-V": 0.4}, "spread_in_decades": 3.7}, {"celsius": 250, "log10_per_second": {"r²SCAN+rVV10": 1.2, "HSE06-D3(BJ)": 1.4, "rev-vdW-DF2": -1.6, "RPBE": -6.2, "ωB97M-V": 0.6}, "spread_in_decades": 3.0}, {"celsius": 350, "log10_per_second": {"r²SCAN+rVV10": 1.3, "HSE06-D3(BJ)": 1.5, "rev-vdW-DF2": -1.1, "RPBE": -4.9, "ωB97M-V": 0.8}, "spread_in_decades": 2.6}]}, {"of": "From the adsorbed complex over the saddle. The molecule can desorb instead, so this doesn't rank gases by how readily they react. The products lie above this saddle, so the whole step can be far slower.", "rates": [{"celsius": 150, "log10_per_second": {"r²SCAN+rVV10": 1.6, "HSE06-D3(BJ)": 1.8, "rev-vdW-DF2": 2.9, "RPBE": null, "ωB97M-V": 1.8}, "spread_in_decades": 1.3}, {"celsius": 250, "log10_per_second": {"r²SCAN+rVV10": 3.8, "HSE06-D3(BJ)": 4.0, "rev-vdW-DF2": 4.9, "RPBE": null, "ωB97M-V": 4.0}, "spread_in_decades": 1.1}, {"celsius": 350, "log10_per_second": {"r²SCAN+rVV10": 5.3, "HSE06-D3(BJ)": 5.5, "rev-vdW-DF2": 6.2, "RPBE": null, "ωB97M-V": 5.5}, "spread_in_decades": 0.9}]}, {"of": "Backwards from the path's end over the saddle. The molecule can desorb instead, so this doesn't rank gases by how readily they react.", "rates": [{"celsius": 150, "log10_per_second": {"r²SCAN+rVV10": 10.1, "HSE06-D3(BJ)": 9.9, "rev-vdW-DF2": 10.9, "RPBE": null, "ωB97M-V": 10.4}, "spread_in_decades": 1.0}, {"celsius": 250, "log10_per_second": {"r²SCAN+rVV10": 10.5, "HSE06-D3(BJ)": 10.4, "rev-vdW-DF2": 11.2, "RPBE": null, "ωB97M-V": 10.8}, "spread_in_decades": 0.8}, {"celsius": 350, "log10_per_second": {"r²SCAN+rVV10": 10.9, "HSE06-D3(BJ)": 10.8, "rev-vdW-DF2": 11.4, "RPBE": null, "ωB97M-V": 11.1}, "spread_in_decades": 0.6}]}]}, "notes": ["The potential also found a route to the products apart with no saddle, whose top it puts at +1.1 eV, so the gas may be able to leave without crossing this one."], "states": {"about": "All of these are r²SCAN+rVV10's, unless a key names another method. An atom's number is its place in the cell, and a bonded neighbour is any atom within about 1.3 times the sum of the covalent radii, which at a saddle can be a mere contact. Energies count from the surface before the step, with any arriving gas far away. An imaginary wavenumber is from DFT's curvature along a direction that the optimiser's model gave, so its size is a lower limit. Stiff vibrations are the harmonic ones above 1300 cm⁻¹, of the atoms around the reacting bonds alone. A slab's gap and edges are those of the whole thin slab at its k-points, surface states and underside included, so they aren't the material's own. Where a molecule has no bound empty level, its LUMO is a state of its box. The dipole is the whole cell's, and is positive where its positive end is on top.", "in_order": [{"state": "the surface before the step", "is": "a minimum", "lengths_Å": {"F97–Hf55": 1.89}, "bonded_neighbours_Å": {"Hf55": "F97 1.89, F72 2.06, F96 2.09, F70 2.15, F94 2.16, O81 1.96", "F97": "Hf55 1.89"}, "bader_charges_e": {"Hf55": 2.81, "F97": -0.69}, "gap_eV": {"r²SCAN+rVV10": 4.34, "HSE06-D3(BJ)": 5.45}, "band_edges_from_the_vacuum_eV": {"r²SCAN+rVV10": {"highest_filled": -7.09, "lowest_empty": -2.74}, "HSE06-D3(BJ)": {"highest_filled": -7.78, "lowest_empty": -2.34}}, "dipole_e_Å": -0.4}, {"state": "the arriving gas", "is": "a molecule of ZnC₂H₆", "lengths_Å": {"Zn98–C99": 1.91}, "bonded_neighbours_Å": {"Zn98": "C103 1.91, C99 1.91", "C99": "H102 1.09, H100 1.09, H101 1.09, Zn98 1.91"}, "bader_charges_e": {"Zn98": 0.8, "C99": -0.37}, "homo_lumo_gap_eV": {"r²SCAN+rVV10": 5.91, "HSE06-D3(BJ)": 6.18}}, {"state": "the adsorbed complex", "is": "a minimum off the path, the lowest that was found with the gas whole, which may lie at another site", "energy_eV": -1.04, "lengths_Å": {"Zn98–C99": 1.93, "C103–Hf74": 2.51, "Zn98–Hf74": 2.98}, "bonded_neighbours_Å": {"Hf74": "O51 1.97, O58 2.04, O66 2.05, F82 2.19, F95 2.23, F72 2.24, C103 2.51", "Zn98": "C99 1.93, C103 2.00, Hf73 3.22", "C99": "H101 1.09, H100 1.09, H102 1.10, Zn98 1.93", "C103": "H106 1.09, H105 1.10, H104 1.10, Zn98 2.00, Hf74 2.51"}, "bader_charges_e": {"Hf74": 2.73, "Zn98": 0.94, "C99": -0.36, "C103": -0.56, "sum over the atoms from the gas": 0.1}, "gap_eV": {"r²SCAN+rVV10": 4.39, "HSE06-D3(BJ)": 5.47}, "dipole_e_Å": -0.3, "other_bonds_since_the_reactants": "Hf73–Zn98 and Hf74–C103 formed, and Hf74–F77 parted"}, {"state": "the path's start", "is": "a minimum", "energy_eV": -0.53, "lengths_Å": {"C99–Hf55": 3.54, "Zn98–F97": 3.31, "Zn98–C99": 1.94, "F97–Hf55": 1.9}}, {"state": "the saddle", "is": "a saddle", "energy_eV": -0.04, "lengths_Å": {"C99–Hf55": 2.23, "Zn98–F97": 1.93, "Zn98–C99": 3.19, "F97–Hf55": 2.05}, "angles_deg": {"Zn98–C99–Hf55": 79, "F97–Hf55–C99": 79, "C99–Zn98–F97": 58, "Hf55–F97–Zn98": 126}, "imaginary_wavenumber_per_cm": 22, "bonded_neighbours_Å": {"Hf55": "O81 1.94, F97 2.05, F72 2.10, F70 2.11, F96 2.17, C99 2.23", "F97": "Zn98 1.93, Hf55 2.05", "Zn98": "C103 1.91, F97 1.93, F94 1.95", "C99": "H102 1.09, H101 1.10, H100 1.10, Hf55 2.23"}, "bader_charges_e": {"Hf55": 2.67, "F97": -0.75, "Zn98": 1.11, "C99": -0.48}, "gap_eV": {"r²SCAN+rVV10": 4.21, "HSE06-D3(BJ)": 5.22}, "dipole_e_Å": -0.07, "other_bonds_since_the_reactants": "F94–Zn98 formed, and Hf55–F94 and Hf79–O81 parted"}, {"state": "the path's end", "is": "a minimum", "energy_eV": -0.25, "lengths_Å": {"C99–Hf55": 2.21, "Zn98–F97": 2.0, "Zn98–C99": 4.16, "F97–Hf55": 2.02}, "bonded_neighbours_Å": {"Hf55": "O81 1.94, F97 2.02, F70 2.12, F72 2.12, F96 2.21, C99 2.21", "F97": "Zn98 2.00, Hf55 2.02", "Zn98": "C103 1.92, F94 1.99, F97 2.00, O78 2.26", "C99": "H102 1.09, H101 1.10, H100 1.10, Hf55 2.21"}, "bader_charges_e": {"Hf55": 2.66, "F97": -0.75, "Zn98": 1.13, "C99": -0.48}, "gap_eV": {"r²SCAN+rVV10": 3.84, "HSE06-D3(BJ)": 4.84}, "dipole_e_Å": -0.38, "other_bonds_since_the_reactants": "O78–Zn98 and F94–Zn98 formed, and Hf55–F94 and Hf79–O81 parted"}, {"state": "the surface after the step", "is": "a minimum", "lengths_Å": {"C99–Hf55": 2.19}, "stiff_vibrations_per_cm": [1424, 1426, 2999, 3073, 3089], "bonded_neighbours_Å": {"Hf55": "O81 1.96, F72 2.06, F96 2.11, F70 2.14, F94 2.18, C99 2.19", "C99": "H102 1.09, H101 1.09, H100 1.10, Hf55 2.19"}, "bader_charges_e": {"Hf55": 2.65, "C99": -0.5}, "gap_eV": {"r²SCAN+rVV10": 4.29, "HSE06-D3(BJ)": 5.32}, "band_edges_from_the_vacuum_eV": {"r²SCAN+rVV10": {"highest_filled": -6.72, "lowest_empty": -2.42}, "HSE06-D3(BJ)": {"highest_filled": -7.33, "lowest_empty": -2.01}}, "dipole_e_Å": -0.19}, {"state": "the leaving gas", "is": "a molecule of ZnCH₃F", "lengths_Å": {"Zn98–F97": 1.73}, "stiff_vibrations_per_cm": [1452, 1453, 3039, 3124, 3126], "bonded_neighbours_Å": {"F97": "Zn98 1.73", "Zn98": "F97 1.73, C103 1.89"}, "bader_charges_e": {"F97": -0.72, "Zn98": 1.01}, "homo_lumo_gap_eV": {"r²SCAN+rVV10": 6.9, "HSE06-D3(BJ)": 7.4}}]}, "structures": {"about": "Positions in Å of the reacting groups and the atoms that hold them, with the vacuum along +z. The minima and saddles are r²SCAN+rVV10's. The slab is periodic in its plane, so two bonded atoms may be printed a cell apart.", "the path's start": "Hf55 4.64 5.48 16.79; F70 6.77 5.52 16.89; F72 5.21 3.50 16.81; O78 0.85 5.02 15.85; O81 3.30 5.15 15.41; F94 3.20 7.09 17.04; F96 5.44 7.04 15.66; F97 4.17 5.29 18.62; Zn98 4.15 8.59 18.96; C99 6.00 8.28 18.49; H100 6.19 8.54 17.45; H101 6.63 8.93 19.11; H102 6.33 7.25 18.68; C103 2.37 8.99 19.54; H104 2.34 9.70 20.37; H105 1.80 9.42 18.71; H106 1.86 8.07 19.86", "the saddle": "Hf55 4.82 5.35 16.99; F70 6.92 5.29 16.82; F72 5.28 3.30 17.12; O78 0.91 4.94 15.81; O81 3.47 5.59 15.63; F94 1.99 6.96 17.52; F96 5.63 7.06 15.92; F97 3.36 4.70 18.27; Zn98 2.01 5.80 19.09; C99 4.99 6.84 18.64; H100 4.18 7.58 18.62; H101 4.97 6.35 19.63; H102 5.92 7.41 18.58; C103 1.00 5.81 20.71; H104 1.53 6.38 21.47; H105 0.03 6.26 20.55; H106 0.86 4.79 21.08", "the path's end": "Hf55 4.80 5.36 17.03; F70 6.90 5.26 16.79; F72 5.26 3.29 17.15; O78 0.92 4.89 15.86; O81 3.47 5.66 15.64; F94 1.76 6.84 17.50; F96 5.65 7.08 15.94; F97 3.28 4.73 18.20; Zn98 1.29 5.00 18.09; C99 4.98 6.83 18.66; H100 4.13 7.52 18.63; H101 4.95 6.32 19.63; H102 5.90 7.42 18.61; C103 -0.09 4.06 19.02; H104 -0.10 4.29 20.08; H105 -1.07 4.30 18.61; H106 0.07 2.98 18.91"}, "notes_on_the_results": {"doubts": ["The path's start lies 0.51 eV above the adsorbed complex. No path up to it was converged, so a higher saddle may lie there.", "At the saddle none of the step's own bonds is clearly forming or breaking: each is either well beyond a bond's length or little changed by the unstable mode, in which H106 moves most. So it's either a very loose saddle or that of another motion on the way, such as a group's turning. Values that rest on it are this path's, and a better path may lie lower.", "In the adsorbed complex, from which the barrier counts, the gas is bonded to Hf73 and Hf74 and not to the reacting site. It binds there by 1.04 eV in r²SCAN+rVV10, so much of that value may be its release, and not the reaction's own barrier."]}, "run_times": ["search for a molecule's low forms with the learned potential OrbMol-v2, 2 runs (6 to 9 atoms): 13 to 14 s each on 8 vCPUs (AMD EPYC, Intel Xeon).", "search for the step's paths with the learned potential PET-MAD and D3(BJ) (106 atoms): 3,146 s on 16 vCPUs (AMD EPYC).", "r²SCAN+rVV10 relaxation, with the learned potential PET-MAD choosing the steps, 15 runs (97 to 106 atoms): 52 to 272 s each on 16 vCPUs (AMD EPYC, AMD EPYC 9755, Intel Xeon).", "r²SCAN+rVV10 single point, with a search for lower electronic states, 21 runs (97 to 106 atoms): 97 to 299 s each on 16 vCPUs (AMD EPYC, AMD EPYC 9755, Intel Xeon, Intel Xeon 6975P-C).", "r²SCAN+rVV10 relaxation of a molecule in the DFT code, with the learned potential PET-MAD choosing the steps, 3 runs (6 to 9 atoms): 18 to 36 s each on 8 vCPUs (AMD EPYC).", "r²SCAN+rVV10 single point of a molecule in the DFT code, with a search for lower electronic states, 5 runs (6 to 9 atoms): 19 to 43 s each on 8 vCPUs (AMD EPYC).", "r²SCAN+rVV10 search for saddles and their ends in the DFT code, with the learned potential PET-MAD choosing the steps (106 atoms): 5,882 s on 16 vCPUs (AMD EPYC).", "rev-vdW-DF2 single point of a molecule in the DFT code, with a search for lower electronic states, 4 runs (6 to 9 atoms): 17 to 29 s each on 8 vCPUs (AMD EPYC, Intel Xeon).", "RPBE single point of a molecule in the DFT code, with a search for lower electronic states, 4 runs (6 to 9 atoms): 10 to 16 s each on 8 vCPUs (AMD EPYC, Intel Xeon).", "HSE06-D3(BJ) single point of a molecule in the DFT code, with a search for lower electronic states, 4 runs (6 to 9 atoms): 28 to 40 s each on 8 vCPUs (AMD EPYC, Intel Xeon).", "ωB97M-V single point of a molecule in the DFT code, with a search for lower electronic states, 2 runs (6 to 9 atoms): 78 to 161 s each on 8 vCPUs (Intel Xeon).", "rev-vdW-DF2 single point, with a search for lower electronic states, 3 runs (97 to 100 atoms): 85 to 178 s each on 16 vCPUs (AMD EPYC, AMD EPYC 9755).", "RPBE single point, with a search for lower electronic states, 3 runs (97 to 100 atoms): 62 to 106 s each on 16 vCPUs (AMD EPYC, AMD EPYC 9755).", "HSE06-D3(BJ) single point, with a search for lower electronic states, 3 runs (97 to 100 atoms): 20 to 21 s each on one H100.", "ωB97M-V single point, with a search for lower electronic states, 3 runs (97 to 100 atoms): 49 to 63 s each on one H100.", "rev-vdW-DF2 single points on 4 structures in the DFT code, with a search for lower electronic states (106 atoms): 689 s on 16 vCPUs (Intel Xeon).", "RPBE single points on 4 structures in the DFT code, with a search for lower electronic states (106 atoms): 427 s on 16 vCPUs (AMD EPYC).", "HSE06-D3(BJ) single points on 4 structures in the DFT code, with a search for lower electronic states (106 atoms): 5,304 s on 16 vCPUs (Intel Xeon).", "ωB97M-V single points on 4 structures in the DFT code, with a search for lower electronic states (106 atoms): 8,271 s on 16 vCPUs (AMD EPYC).", "r²SCAN+rVV10 force constants by finite differences in the DFT code, 8 runs (97 to 106 atoms): 639 to 1,956 s each on 16 vCPUs (AMD EPYC, Intel Xeon, Intel Xeon 6975P-C).", "r²SCAN+rVV10 force constants by finite differences in the DFT code, 2 runs (6 to 9 atoms): 171 to 254 s each on 8 vCPUs (Intel Xeon).", "search for bound states with the learned potential PET-MAD and D3(BJ), 2 runs (106 atoms): 264 to 383 s each on 16 vCPUs (Intel Xeon).", "r²SCAN+rVV10 search for a saddle and its ends in the DFT code, with the learned potential PET-MAD choosing the steps (106 atoms): 2,589 s on 16 vCPUs (AMD EPYC 9755).", "rev-vdW-DF2 single points on 3 structures in the DFT code, with a search for lower electronic states (106 atoms): 414 s on 16 vCPUs (Intel Xeon 6975P-C).", "RPBE single points on 3 structures in the DFT code, with a search for lower electronic states (106 atoms): 334 s on 16 vCPUs (Intel Xeon 6975P-C).", "HSE06-D3(BJ) single points on 3 structures in the DFT code, with a search for lower electronic states (106 atoms): 64 s on one H100.", "ωB97M-V single points on 3 structures in the DFT code, with a search for lower electronic states (106 atoms): 146 s on one H100.", "search for low forms with the learned potential PET-MAD and D3(BJ), 2 runs (92 to 100 atoms): 1,803 to 3,118 s each on 16 vCPUs (AMD EPYC).", "search for low forms with the learned potential PET-MAD and D3(BJ), 2 runs (92 to 97 atoms): 1,340 to 1,864 s each on 32 vCPUs (AMD EPYC, Intel Xeon).", "r²SCAN+rVV10 relaxation of a molecule in the DFT code, with the learned potential OrbMol-v2 choosing the steps, 2 runs (6 to 9 atoms): 19 to 20 s each on 16 vCPUs (AMD EPYC).", "a run of the DFT code that needed more memory, 2 runs (6 to 9 atoms): 49 to 50 s each on 8 vCPUs (AMD EPYC).", "ωB97M-V single point of a molecule in the DFT code, with a search for lower electronic states, 2 runs (6 to 9 atoms): 17 to 18 s each on one H200."]}